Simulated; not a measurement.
{"series": "Responses to fields and strains: ZrO2 with 2 Al on cation sites and 2 X on anion sites, in a cell of 32 formula units, stress-free", "what_changes": "the element X", "about": "These values are gathered from the members' own records, and the series may have further members that aren't given here. A pair of members is compared in the methods that have both. The methods disagree on it if two put it in opposite orders, each by more than any stated margin, and it's otherwise too close to tell if one is within that margin. Signs are counted likewise. A percentage is null where the mean size is within the margin. Agreement between methods doesn't show that they're right.", "quantities": [{"quantity": "the polar phase's mean static permittivity", "methods_and_checks": ["DFT, for one domain at 0 K, from structures that the learned potential PET-MAD proposed. Each functional has its own relaxations. Against measurements, the static permittivity of stress-free cells in r²SCAN+rVV10 had errors of −31 to +145% (8 values) in HfO2 and its alloys and −11 to +27% (6 values) in ZrO2 and its alloys."], "members": [{"member": "F", "r²SCAN+rVV10": 25.4, "r²SCAN": 26.1, "PBEsol": 26.7, "LDA": 25.5, "HSE06": 25.1}, {"member": "Cl", "r²SCAN+rVV10": 26.2, "r²SCAN": 27.2, "PBEsol": 27.6, "LDA": 25.6, "HSE06": 26.3}, {"member": "H", "r²SCAN+rVV10": 25.1, "r²SCAN": 25.8, "PBEsol": 26.3, "LDA": 24.8, "HSE06": 24.8}], "agreement": {"margin": 0.3, "all methods": {"on_each_member's_sign": {"agree": 3, "disagree": 0}, "on_each_pair's_order": {"agree": 1, "disagree": 0, "too_close_to_tell": 2}}, "r²SCAN against r²SCAN+rVV10": {"on_each_member's_sign": {"agree": 3, "disagree": 0}, "on_each_pair's_order": {"agree": 2, "disagree": 0, "too_close_to_tell": 1}, "mean_difference": 0.8, "mean_absolute_difference_as_percent_of_the_mean_size": 3.1, "mean_absolute_difference_in_changes_between_members_as_percent_of_their_mean_size": 27.3}, "PBEsol against r²SCAN+rVV10": {"on_each_member's_sign": {"agree": 3, "disagree": 0}, "on_each_pair's_order": {"agree": 2, "disagree": 0, "too_close_to_tell": 1}, "mean_difference": 1.3, "mean_absolute_difference_as_percent_of_the_mean_size": 5.1, "mean_absolute_difference_in_changes_between_members_as_percent_of_their_mean_size": 18.2}, "LDA against r²SCAN+rVV10": {"on_each_member's_sign": {"agree": 3, "disagree": 0}, "on_each_pair's_order": {"agree": 1, "disagree": 0, "too_close_to_tell": 2}, "mean_difference": -0.267, "mean_absolute_difference_as_percent_of_the_mean_size": 1.3, "mean_absolute_difference_in_changes_between_members_as_percent_of_their_mean_size": 63.6}, "HSE06 against r²SCAN+rVV10": {"on_each_member's_sign": {"agree": 3, "disagree": 0}, "on_each_pair's_order": {"agree": 2, "disagree": 0, "too_close_to_tell": 1}, "mean_difference": -0.167, "mean_absolute_difference_as_percent_of_the_mean_size": 0.9, "mean_absolute_difference_in_changes_between_members_as_percent_of_their_mean_size": 36.4}}}, {"quantity": "the polar phase's e33, in C/m²", "methods_and_checks": ["DFT, for one domain at 0 K, from structures that the learned potential PET-MAD proposed. Each functional has its own relaxations. Signs are for an axis along the polarisation, as counted from the fluorite structure. This quantity wasn't checked against measurements in HfO2 or ZrO2."], "members": [{"member": "F", "r²SCAN+rVV10": -1.76, "r²SCAN": -1.57, "PBEsol": -1.67, "LDA": -1.99, "HSE06": -1.48}, {"member": "Cl", "r²SCAN+rVV10": -1.99, "r²SCAN": -1.86, "PBEsol": -1.94, "LDA": -2.08, "HSE06": -1.87}, {"member": "H", "r²SCAN+rVV10": -1.99, "r²SCAN": -1.79, "PBEsol": -1.93, "LDA": -2.2, "HSE06": -1.7}], "agreement": {"margin": 0.015, "all methods": {"on_each_member's_sign": {"agree": 3, "disagree": 0}, "on_each_pair's_order": {"agree": 2, "disagree": 1}}, "r²SCAN against r²SCAN+rVV10": {"on_each_member's_sign": {"agree": 3, "disagree": 0}, "on_each_pair's_order": {"agree": 2, "disagree": 0, "too_close_to_tell": 1}, "mean_difference": 0.173, "mean_absolute_difference_as_percent_of_the_mean_size": 9.1, "mean_absolute_difference_in_changes_between_members_as_percent_of_their_mean_size": 30.4}, "PBEsol against r²SCAN+rVV10": {"on_each_member's_sign": {"agree": 3, "disagree": 0}, "on_each_pair's_order": {"agree": 2, "disagree": 0, "too_close_to_tell": 1}, "mean_difference": 0.0667, "mean_absolute_difference_as_percent_of_the_mean_size": 3.5, "mean_absolute_difference_in_changes_between_members_as_percent_of_their_mean_size": 17.4}, "LDA against r²SCAN+rVV10": {"on_each_member's_sign": {"agree": 3, "disagree": 0}, "on_each_pair's_order": {"agree": 2, "disagree": 0, "too_close_to_tell": 1}, "mean_difference": -0.177, "mean_absolute_difference_as_percent_of_the_mean_size": 9.2, "mean_absolute_difference_in_changes_between_members_as_percent_of_their_mean_size": 60.9}, "HSE06 against r²SCAN+rVV10": {"on_each_member's_sign": {"agree": 3, "disagree": 0}, "on_each_pair's_order": {"agree": 2, "disagree": 0, "too_close_to_tell": 1}, "mean_difference": 0.23, "mean_absolute_difference_as_percent_of_the_mean_size": 12.0, "mean_absolute_difference_in_changes_between_members_as_percent_of_their_mean_size": 73.9}}}, {"quantity": "the polar phase's d33 with its plane clamped, in pm/V", "methods_and_checks": ["DFT, for one domain at 0 K, from structures that the learned potential PET-MAD proposed. Each functional has its own relaxations. Signs are for an axis along the polarisation, as counted from the fluorite structure. This quantity wasn't checked against measurements in HfO2 or ZrO2."], "members": [{"member": "F", "r²SCAN+rVV10": -4.73, "r²SCAN": -4.16, "PBEsol": -4.8, "LDA": -5.73, "HSE06": -3.8}, {"member": "Cl", "note": "Its own record lists a doubt. The polar phase's softest strain has a modulus of 59 GPa in r²SCAN+rVV10, 47 GPa in r²SCAN, 56 GPa in PBEsol, 70 GPa in LDA and 40 GPa in HSE06, so the constants d that involve it are uncertain.", "r²SCAN+rVV10": -5.57, "r²SCAN": -5.26, "PBEsol": -5.62, "LDA": -5.78, "HSE06": -5.22}, {"member": "H", "r²SCAN+rVV10": -5.6, "r²SCAN": -4.95, "PBEsol": -5.66, "LDA": -6.37, "HSE06": -4.52}], "agreement": {"margin": 0.05, "all methods": {"on_each_member's_sign": {"agree": 3, "disagree": 0}, "on_each_pair's_order": {"agree": 1, "disagree": 1, "too_close_to_tell": 1}}, "r²SCAN against r²SCAN+rVV10": {"on_each_member's_sign": {"agree": 3, "disagree": 0}, "on_each_pair's_order": {"agree": 2, "disagree": 0, "too_close_to_tell": 1}, "mean_difference": 0.51, "mean_absolute_difference_as_percent_of_the_mean_size": 9.6, "mean_absolute_difference_in_changes_between_members_as_percent_of_their_mean_size": 39.1}, "PBEsol against r²SCAN+rVV10": {"on_each_member's_sign": {"agree": 3, "disagree": 0}, "on_each_pair's_order": {"agree": 2, "disagree": 0, "too_close_to_tell": 1}, "mean_difference": -0.06, "mean_absolute_difference_as_percent_of_the_mean_size": 1.1, "mean_absolute_difference_in_changes_between_members_as_percent_of_their_mean_size": 2.3}, "LDA against r²SCAN+rVV10": {"on_each_member's_sign": {"agree": 3, "disagree": 0}, "on_each_pair's_order": {"agree": 1, "disagree": 0, "too_close_to_tell": 2}, "mean_difference": -0.66, "mean_absolute_difference_as_percent_of_the_mean_size": 12.5, "mean_absolute_difference_in_changes_between_members_as_percent_of_their_mean_size": 90.8}, "HSE06 against r²SCAN+rVV10": {"on_each_member's_sign": {"agree": 3, "disagree": 0}, "on_each_pair's_order": {"agree": 2, "disagree": 0, "too_close_to_tell": 1}, "mean_difference": 0.787, "mean_absolute_difference_as_percent_of_the_mean_size": 14.8, "mean_absolute_difference_in_changes_between_members_as_percent_of_their_mean_size": 83.9}}}, {"quantity": "the tetragonal phase's mean static permittivity", "methods_and_checks": ["DFT, for one domain at 0 K, from structures that the learned potential PET-MAD proposed. Each functional has its own relaxations. Against measurements, the static permittivity of stress-free cells in r²SCAN+rVV10 had errors of −31 to +145% (8 values) in HfO2 and its alloys and −11 to +27% (6 values) in ZrO2 and its alloys."], "members": [{"member": "F", "r²SCAN+rVV10": 39.1, "r²SCAN": 42.4, "PBEsol": 41.8, "LDA": 35.7, "HSE06": 40.4}, {"member": "Cl", "note": "In HSE06 the tetragonal cell has distorted with the cell's own period, and only 53% of the Hf and Zr that could have eight bonds keep them. That can halve its permittivity. The other methods are in a less distorted form.", "r²SCAN+rVV10": 49.2, "r²SCAN": 60.3, "PBEsol": 54.2, "LDA": 39.5, "HSE06": 37.8}, {"member": "H", "note": "In HSE06 the tetragonal cell has distorted with the cell's own period, and only 60% of the Hf and Zr that could have eight bonds keep them. That can halve its permittivity. The other methods are in a less distorted form.", "r²SCAN+rVV10": 40.4, "r²SCAN": 45.5, "PBEsol": 43.0, "LDA": 36.0, "HSE06": 35.5}], "agreement": {"margin": 0.4, "all methods": {"on_each_member's_sign": {"agree": 3, "disagree": 0}, "on_each_pair's_order": {"agree": 1, "disagree": 2}}, "r²SCAN against r²SCAN+rVV10": {"on_each_member's_sign": {"agree": 3, "disagree": 0}, "on_each_pair's_order": {"agree": 3, "disagree": 0}, "mean_difference": 6.5, "mean_absolute_difference_as_percent_of_the_mean_size": 15.2, "mean_absolute_difference_in_changes_between_members_as_percent_of_their_mean_size": 77.2}, "PBEsol against r²SCAN+rVV10": {"on_each_member's_sign": {"agree": 3, "disagree": 0}, "on_each_pair's_order": {"agree": 3, "disagree": 0}, "mean_difference": 3.43, "mean_absolute_difference_as_percent_of_the_mean_size": 8.0, "mean_absolute_difference_in_changes_between_members_as_percent_of_their_mean_size": 23.8}, "LDA against r²SCAN+rVV10": {"on_each_member's_sign": {"agree": 3, "disagree": 0}, "on_each_pair's_order": {"agree": 2, "disagree": 0, "too_close_to_tell": 1}, "mean_difference": -5.83, "mean_absolute_difference_as_percent_of_the_mean_size": 13.6, "mean_absolute_difference_in_changes_between_members_as_percent_of_their_mean_size": 62.4}, "HSE06 against r²SCAN+rVV10": {"on_each_member's_sign": {"agree": 3, "disagree": 0}, "on_each_pair's_order": {"agree": 1, "disagree": 2}, "mean_difference": -5.0, "mean_absolute_difference_as_percent_of_the_mean_size": 13.7, "mean_absolute_difference_in_changes_between_members_as_percent_of_their_mean_size": 125.7}}}, {"quantity": "the monoclinic phase's mean static permittivity", "methods_and_checks": ["DFT, for one domain at 0 K, from structures that the learned potential PET-MAD proposed. Each functional has its own relaxations. Against measurements, the static permittivity of stress-free cells in r²SCAN+rVV10 had errors of −31 to +145% (8 values) in HfO2 and its alloys and −11 to +27% (6 values) in ZrO2 and its alloys."], "members": [{"member": "F", "r²SCAN+rVV10": 19.4, "r²SCAN": 20.1, "PBEsol": 20.3, "LDA": 19.1, "HSE06": 19.3}, {"member": "Cl", "r²SCAN+rVV10": 19.4, "r²SCAN": 19.8, "PBEsol": 20.5, "LDA": 19.3, "HSE06": 19.2}, {"member": "H", "r²SCAN+rVV10": 19.1, "r²SCAN": 19.4, "PBEsol": 19.9, "LDA": 18.9, "HSE06": 18.8}], "agreement": {"margin": 0.2, "all methods": {"on_each_member's_sign": {"agree": 3, "disagree": 0}, "on_each_pair's_order": {"agree": 1, "disagree": 0, "too_close_to_tell": 2}}, "r²SCAN against r²SCAN+rVV10": {"on_each_member's_sign": {"agree": 3, "disagree": 0}, "on_each_pair's_order": {"agree": 2, "disagree": 0, "too_close_to_tell": 1}, "mean_difference": 0.467, "mean_absolute_difference_as_percent_of_the_mean_size": 2.4, "mean_absolute_difference_in_changes_between_members_as_percent_of_their_mean_size": null}, "PBEsol against r²SCAN+rVV10": {"on_each_member's_sign": {"agree": 3, "disagree": 0}, "on_each_pair's_order": {"agree": 2, "disagree": 0, "too_close_to_tell": 1}, "mean_difference": 0.933, "mean_absolute_difference_as_percent_of_the_mean_size": 4.8, "mean_absolute_difference_in_changes_between_members_as_percent_of_their_mean_size": null}, "LDA against r²SCAN+rVV10": {"on_each_member's_sign": {"agree": 3, "disagree": 0}, "on_each_pair's_order": {"agree": 1, "disagree": 0, "too_close_to_tell": 2}, "mean_difference": -0.2, "mean_absolute_difference_as_percent_of_the_mean_size": 1.0, "mean_absolute_difference_in_changes_between_members_as_percent_of_their_mean_size": null}, "HSE06 against r²SCAN+rVV10": {"on_each_member's_sign": {"agree": 3, "disagree": 0}, "on_each_pair's_order": {"agree": 2, "disagree": 0, "too_close_to_tell": 1}, "mean_difference": -0.2, "mean_absolute_difference_as_percent_of_the_mean_size": 1.0, "mean_absolute_difference_in_changes_between_members_as_percent_of_their_mean_size": null}}}]}